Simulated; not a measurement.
{"material": "AgSbTe2", "space_group": "P4/mmm (123)", "method": "Plane-wave PAW DFT in our DFT code, on a perfect, fully ordered crystal, which may really be disordered, or stable only at another pressure or temperature. The main method, r²SCAN, relaxed it at 0 K within its space group, and searched its primitive cell for a lower electronic or magnetic state. Its Fermi surface is in r²SCAN, PBEsol, LAK (the meta-GGA of Lebeda, Aschebrock and Kümmel), HSE06 and r²SCAN with spin–orbit coupling, all from that structure and any moments, with no further search. Spin–orbit coupling is left out unless it's named. The interpolated bands were cut into sheets at a row of energies, for a thermal mean at 295 K, and Chambers's formula was summed over the electrons' semiclassical orbits on them, without magnetic breakdown. Except in any section on phonons, the scattering isn't calculated. Every state is assumed to have either the same mean free path λ or the same relaxation time, whose size then cancels from the weak-field Hall coefficient. In r²SCAN, PBEsol, LAK, HSE06 and r²SCAN with spin–orbit coupling the sheets are the program's coarser ones, since the run with the usual ones failed. The Hall tensors for assumed scattering in r²SCAN, PBEsol, LAK, HSE06 and r²SCAN with spin–orbit coupling, at 295 K, and any bands' parts of them, come instead from further runs, in which our own code summed the weak-field limit of Chambers's formula over the sheets' triangles, with no orbits. Those sheets were cut at the usual accuracy. In r²SCAN that sum took a denser row of energies, since its terms change sharply with energy.", "definitions": "The Hall tensor R is that of E = (R B) × J, and is negative for electrons. Its mean is a third of its trace. The Hall density is 1/|eR|, from that mean, and counts the carriers only for a single round pocket. ρλ is the resistivity times an equal path, and its mean is that of the mean conductivity. The Hall mobility is the size of the mean R over the mean resistivity, so in an anisotropic metal it mixes directions. It's left out where the anisotropy is extreme, or puts it above the mobility for every choice of axes. The ballistic conductance is per area of the named plane. x lies along a, y in the plane of a and b, and z at right angles to both.", "tests": "Our tests, as shares of a Hall tensor's largest component (or of 0.5e-10 m³/C, if that is more), for assumed scattering: in the main method, finer meshes and sheets moved about 4,000 metals' tensors at 0 K by a median 0.3%, about one in 100 by over 10%, and the worst by 56%. Our own sum over the triangles stands in for the orbits where the usual sheets failed, where ρλ differs over tenfold between directions, or where the tensors at 0 and 295 K lie very far apart. In PBEsol, VASP with BoltzTraP2 repeated 131 cells of up to 8 atoms within a median 2.5% for equal paths and 5% for equal times, though a tenth were over about 20% off, and the worst 73%. The finer settings moved the mean transverse magnetoresistance at 100 T nm by a median 0.3% of itself and up to 20%, where it's over 0.001%. HSE06's k-mesh is twice as coarse as the others', and neither it nor the phonons' meshes were tested.", "lab_check": "Our Hall coefficients missed their lab check, which was fixed beforehand for equal paths. In 15 nonmagnetic compounds at room temperature, two of them silicides and none an aluminide, the main method's differed from the measured ones by a median 59%, with one sign wrong, and 5 of 14 elements' signs were wrong too. For equal times the compounds' differed by 57%, with no sign wrong. With the phonons' own scattering they differed by 39%, with no sign wrong, in the 14 that gave a value. Most of the measurements are of films or were read off figures, and three doubtful ones were left out. Other studies of three of our worst misses, which we looked for only afterwards, differ from those used by up to tenfold and lie nearer to ours, so these figures may overstate our errors up to twofold.", "doubts": ["Dispersion may matter to its structure, and was left out, so any weakly bound layers or chains may lie too far apart.", "Some of these results are doubtful; see the notes after them."], "with_the_phonons'_scattering": {"method": "The linearised Boltzmann equation was solved at 295 K, at each functional's own 0 K lattice and without spin–orbit coupling, with harmonic phonons and their couplings from density-functional perturbation theory. It leaves out thermal expansion, anharmonicity, defects and all other scattering. The mean free path is ρλ over the resistivity, averaged over three axes.", "no_result": {"r²SCAN": "Its harmonic phonons have imaginary modes, of up to 11i meV, beside which the scattering has no converged value.", "PBEsol": "Its harmonic phonons have imaginary modes, of up to 4.1i meV, beside which the scattering has no converged value.", "RPBE": "Its harmonic phonons have imaginary modes, of up to 9.6i meV, beside which the scattering has no converged value."}}, "Hall_coefficient_at_295_K_for_assumed_scattering_1e-10_m3_C": {"r²SCAN": {"equal_mean_free_paths": {"field along a": 0.641, "field along c": -0.241, "mean": 0.347}, "equal_relaxation_times": {"field along a": -1.35, "field along c": -1.13, "mean": -1.28}}, "PBEsol": {"equal_mean_free_paths": {"field along a": 2.52, "field along c": 0.505, "mean": 1.85}, "equal_relaxation_times": {"field along a": -0.769, "field along c": -1.09, "mean": -0.875}}, "LAK": {"equal_mean_free_paths": {"field along a": -0.294, "field along c": -0.88, "mean": -0.489}, "equal_relaxation_times": {"field along a": 1.39, "field along c": -1.17, "mean": 0.537}}, "HSE06": {"equal_mean_free_paths": {"field along a": 1.51, "field along c": 1.72, "mean": 1.58}, "equal_relaxation_times": {"field along a": -1.55, "field along c": -2.23, "mean": -1.78}}, "r²SCAN with spin–orbit coupling": {"equal_mean_free_paths": {"field along a": 0.997, "field along c": 1.04, "mean": 1.01}, "equal_relaxation_times": {"field along a": -1.29, "field along c": -1.32, "mean": -1.3}}}, "its_mean_for_equal_paths": {"sign": "The methods disagree on its sign.", "range_across_methods_1e-10_m3_C": 2.34, "as_percent_of_their_mean_size": 220.0, "equal_times_give_the_opposite_sign_in": ["r²SCAN", "PBEsol", "LAK", "HSE06", "r²SCAN with spin–orbit coupling"]}, "by_band_in_r²SCAN_for_equal_paths": {"about": "The bands near the Fermi level, upwards in energy, but for those with next to no part. Two that a screw axis sticks together on a face of the zone count as one.", "bands": [{"percent_of_the_conductivity": 1.0, "part_of_the_mean_Hall_coefficient_1e-10_m3_C": 1.04}, {"percent_of_the_conductivity": 48.7, "part_of_the_mean_Hall_coefficient_1e-10_m3_C": 13.1}, {"percent_of_the_conductivity": 50.3, "part_of_the_mean_Hall_coefficient_1e-10_m3_C": -13.8}]}, "magnetoresistance": {"about": "The rise of the resistivity in a field, in % and to no finer than 0.001, for equal paths. It depends only on the field times the path. A mean is over fields and currents along x, y and z. These values have no lab check.", "transverse_mean": {"r²SCAN": {"100 T nm": 6.3, "1000 T nm": 190.0}, "PBEsol": {"100 T nm": 5.6, "1000 T nm": 160.0}, "LAK": {"100 T nm": 6.6, "1000 T nm": 190.0}, "HSE06": {"100 T nm": 7.7, "1000 T nm": 240.0}, "r²SCAN with spin–orbit coupling": {"100 T nm": 5.6, "1000 T nm": 190.0}}, "longitudinal_mean": {"r²SCAN": {"100 T nm": 2.4, "1000 T nm": 43.0}, "PBEsol": {"100 T nm": 2.3, "1000 T nm": 43.0}, "LAK": {"100 T nm": 2.6, "1000 T nm": 41.0}, "HSE06": {"100 T nm": 3.0, "1000 T nm": 52.0}, "r²SCAN with spin–orbit coupling": {"100 T nm": 2.0, "1000 T nm": 38.0}}, "in_r²SCAN_at_100_T_nm": {"field along x": {"current along x": 3.1, "current along y": 4.5, "current along z": 8.8}, "field along y": {"current along x": 4.5, "current along y": 3.1, "current along z": 8.8}, "field along z": {"current along x": 5.5, "current along y": 5.5, "current along z": 1.1}}}, "Fermi_surface": {"r²SCAN": {"rho_lambda_1e-16_ohm_m2": {"along a": 17.6, "along c": 24.3, "mean": 19.3}, "mean_speed_1e5_m_s": 8.37, "ballistic_conductance_1e15_S_m2": {"(001)": 0.278, "(100)": 0.419, "(110)": 0.367, "(101)": 0.411, "(111)": 0.387}}, "PBEsol": {"rho_lambda_1e-16_ohm_m2": {"along a": 15.9, "along c": 18.3, "mean": 16.6}, "mean_speed_1e5_m_s": 8.69, "ballistic_conductance_1e15_S_m2": {"(001)": 0.356, "(100)": 0.468, "(110)": 0.409, "(101)": 0.48, "(111)": 0.448}}, "LAK": {"rho_lambda_1e-16_ohm_m2": {"along a": 17.6, "along c": 25.8, "mean": 19.7}, "mean_speed_1e5_m_s": 8.36, "ballistic_conductance_1e15_S_m2": {"(001)": 0.262, "(100)": 0.416, "(110)": 0.365, "(101)": 0.405, "(111)": 0.383}}, "HSE06": {"rho_lambda_1e-16_ohm_m2": {"along a": 23.3, "along c": 34.0, "mean": 26.0}, "mean_speed_1e5_m_s": 8.26, "ballistic_conductance_1e15_S_m2": {"(001)": 0.203, "(100)": 0.315, "(110)": 0.276, "(101)": 0.306, "(111)": 0.289}}, "r²SCAN with spin–orbit coupling": {"rho_lambda_1e-16_ohm_m2": {"along a": 18.8, "along c": 25.0, "mean": 20.5}, "mean_speed_1e5_m_s": 7.75, "ballistic_conductance_1e15_S_m2": {"(001)": 0.269, "(100)": 0.389, "(110)": 0.346, "(101)": 0.387, "(111)": 0.366}}}, "at_0_K": {"Hall_coefficient_1e-10_m3_C": {"r²SCAN": {"equal_mean_free_paths": {"field along a": -0.868, "field along c": -0.112, "mean": -0.616}, "equal_relaxation_times": {"field along a": -1.7, "field along c": -0.995, "mean": -1.47}}}, "largest_change_of_a_component_with_finer_meshes_and_sheets_in_r²SCAN": {"equal_mean_free_paths": {"1e-10_m3_C": 0.067, "percent_of_the_largest_component": 7.8}, "equal_relaxation_times": {"1e-10_m3_C": 0.046, "percent_of_the_largest_component": 2.7}}}, "copper_calculated_likewise": {"Hall_coefficient_at_295_K_1e-10_m3_C": {"with_the_phonons'_scattering": {"r²SCAN": -0.399, "PBEsol": -0.389, "RPBE": -0.477}, "equal_mean_free_paths": {"r²SCAN": -0.357, "PBEsol": -0.358, "LAK": -0.35, "HSE06": -0.375}, "equal_relaxation_times": {"r²SCAN": -0.452, "PBEsol": -0.453, "LAK": -0.444, "HSE06": -0.472}}, "transverse_magnetoresistance_at_100_T_nm_percent": {"r²SCAN": 0.027, "PBEsol": 0.027, "LAK": 0.027, "HSE06": 0.028}}, "structure_in_r²SCAN": {"conventional_cell": {"lengths_A": [4.3171, 4.3171, 6.0559], "angles_deg": [90.0, 90.0, 90.0]}, "primitive_vectors_A": [[4.3171, 0.0, 0.0], [0.0, 4.3171, 0.0], [0.0, 0.0, 6.0559]], "fractional_sites": [["Ag", 0.0, 0.0, 0.0], ["Sb", 0.5, 0.5, 0.5], ["Te", 0.0, 0.0, 0.5], ["Te", 0.5, 0.5, 0.0]]}, "notes_on_the_results": {"doubts": ["Its lattice has imaginary harmonic phonons at 295 K in r²SCAN, PBEsol and RPBE, of up to 11i meV. Whether the real crystal keeps this structure wasn't calculated. In r²SCAN, PBEsol and RPBE the program warned that its phonons hadn't converged with their meshes.", "The mean Hall coefficient's sign depends on the scattering: r²SCAN's for equal paths is the opposite of that for equal times, and so may be wrong.", "At 0 K, finer settings move r²SCAN's Hall tensor for equal paths by over 5% of its largest component.", "In r²SCAN its bands' parts of the mean Hall coefficient for equal paths nearly cancel, so unequal scattering could change even its sign."]}, "run_times": ["r²SCAN relaxation of the crystal, with a search for lower electronic states, in our DFT code (4 atoms): 55 s on 32 vCPUs (Intel Xeon).", "r²SCAN Fermi sheets at 295 K, with their orbits in a magnetic field, in our DFT code, in which at least one calculation stopped for want of memory: 23 s on 16 vCPUs (AMD EPYC).", "r²SCAN Fermi sheets at 295 K, with their orbits in a magnetic field, in our DFT code (4 atoms): 83 s on 16 vCPUs (Intel Xeon).", "r²SCAN Fermi sheets at 0 K, with their orbits in a magnetic field, in our DFT code, 2 runs (4 atoms): 19 to 162 s each on 16 vCPUs (AMD EPYC, Intel Xeon).", "PBEsol Fermi sheets at 295 K, with their orbits in a magnetic field, in our DFT code, in which at least one calculation stopped for want of memory: 28 s on 16 vCPUs (AMD EPYC).", "PBEsol Fermi sheets at 295 K, with their orbits in a magnetic field, in our DFT code (4 atoms): 61 s on 16 vCPUs (Intel Xeon).", "LAK Fermi sheets at 295 K, with their orbits in a magnetic field, in our DFT code, in which at least one calculation stopped for want of memory: 20 s on 16 vCPUs (AMD EPYC).", "LAK Fermi sheets at 295 K, with their orbits in a magnetic field, in our DFT code (4 atoms): 58 s on 16 vCPUs (Intel Xeon).", "HSE06 Fermi sheets at 295 K, with their orbits in a magnetic field, in our DFT code, in which at least one calculation stopped for want of memory: 263 s on 16 vCPUs (Intel Xeon).", "HSE06 Fermi sheets at 295 K, with their orbits in a magnetic field, in our DFT code (4 atoms): 51 s on 16 vCPUs (AMD EPYC).", "r²SCAN with spin–orbit coupling Fermi sheets at 295 K, with their orbits in a magnetic field, in our DFT code, in which at least one calculation stopped for want of memory: 121 s on 16 vCPUs (Intel Xeon).", "r²SCAN with spin–orbit coupling Fermi sheets at 295 K, with their orbits in a magnetic field, in our DFT code (4 atoms): 55 s on 16 vCPUs (AMD EPYC).", "r²SCAN phonons and their Hall coefficient, in our DFT code (4 atoms): 2,746 s on 32 vCPUs (AMD EPYC).", "PBEsol relaxation of the crystal, with a search for lower electronic states, in our DFT code (4 atoms): 63 s on 32 vCPUs (Intel Xeon).", "PBEsol phonons and their Hall coefficient, in our DFT code (4 atoms): 1,407 s on 32 vCPUs (Intel Xeon).", "RPBE relaxation of the crystal, with a search for lower electronic states, in our DFT code (4 atoms): 31 s on 32 vCPUs (AMD EPYC).", "RPBE phonons and their Hall coefficient, in our DFT code (4 atoms): 583 s on 32 vCPUs (AMD EPYC).", "r²SCAN Fermi sheets at 295 K, for the sum over their triangles, in our DFT code, in which at least one calculation stopped for want of memory, 2 runs: 62 to 73 s each on 16 vCPUs (Intel Xeon).", "r²SCAN Fermi sheets at 295 K, for the sum over their triangles, in our DFT code, 2 runs (4 atoms): 362 to 519 s each on 32 vCPUs (AMD EPYC, Intel Xeon).", "PBEsol Fermi sheets at 295 K, for the sum over their triangles, in our DFT code (4 atoms): 1,019 s on 16 vCPUs (Intel Xeon).", "LAK Fermi sheets at 295 K, for the sum over their triangles, in our DFT code, in which at least one calculation stopped for want of memory: 22 s on 16 vCPUs (AMD EPYC).", "LAK Fermi sheets at 295 K, for the sum over their triangles, in our DFT code (4 atoms): 669 s on 32 vCPUs (Intel Xeon).", "HSE06 Fermi sheets at 295 K, for the sum over their triangles, in our DFT code, in which at least one calculation stopped for want of memory: 34 s on 16 vCPUs (AMD EPYC).", "HSE06 Fermi sheets at 295 K, for the sum over their triangles, in our DFT code (4 atoms): 660 s on 32 vCPUs (Intel Xeon).", "r²SCAN with spin–orbit coupling Fermi sheets at 295 K, for the sum over their triangles, in our DFT code, in which at least one calculation stopped for want of memory: 42 s on 16 vCPUs (AMD EPYC).", "r²SCAN with spin–orbit coupling Fermi sheets at 295 K, for the sum over their triangles, in our DFT code (4 atoms): 485 s on 32 vCPUs (Intel Xeon)."]}